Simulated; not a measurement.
{"property": "capture of carriers at a defect's level", "host": "wurtzite GaN", "formula": "GaN", "space_group": "P6_3mc", "defect": "Li on a site of Ga next to Zn on a site of Ga", "symbol": "Li_Ga–Zn_Ga", "level": "(0/-1)", "method": "Every value is calculated by DFT, and not measured, in our plane-wave PAW DFT code. Each is under its method's name: the screened hybrid HSE06; DD-r²SCAN, which is r²SCAN with a share of 1/ε∞ = 0.184 of unscreened exact exchange; the middle-range hybrid HISS; or plain r²SCAN, whose gap is too narrow. The cell has 156 sites, on r²SCAN's lattice, with one mean-value k-point and smooth cutoffs centred on 480 eV (HSE06 and HISS) and 510 eV (DD-r²SCAN and r²SCAN). Each charge's start came from a search of many sites, shapes and spins in r²SCAN and HSE06, on an earlier build. HSE06 relaxed those starts. To find two states that a downhill path joins, one charge's structure is then given the other charge and relaxed. Each method relaxed both states at those spins, and followed each along the line through the minima, with closed shells kept unpolarised. Lower electronic states were searched for at both minima's structures, and not at the other points. The points take a looser SCF tolerance than the default, which moved a test's energy by under 0.2 meV. Where the carrier leaves its orbital on the defect, the difference of the two curves is extended as a straight line. Levels have Kumagai and Oba's correction (Phys. Rev. B 89, 195205), and count from that method's own band edges. The ions beyond the cell are added, as a second vibration that a point charge displaces, to the relaxation energies, Huang–Rhys factors, light, barriers and cross-sections. Cross-sections follow Alkauskas, Yan and Van de Walle (Phys. Rev. B 90, 075202), on each method's anharmonic curves. All take HSE06's electron–phonon coupling with the bands within 26 meV of the edge, uncorrected for the cell's charge, and a point charge's Sommerfeld factor at HSE06's harmonic mean mass. That analysis is by our own code. There is no spin–orbit coupling, dispersion term, vibrational entropy or narrowing of the gap by vibrations.", "lab_check": {"result": "This kind missed most of the marks that were set before it was compared with measurements. Only its levels passed. The figures are HSE06's, mostly for Si, Ge and GaN, and no gate oxide or silicon nitride was checked.", "levels": "Passed in HSE06 and DD-r²SCAN, and missed in the other two. 55 of 57 were found, and missed by 0.13 eV on average (10% of the gap), and by up to 0.67. DD-r²SCAN's missed by 0.13, HISS's by 0.18 and r²SCAN's by 0.28. Differences within a host missed by 0.14 eV, which is 90% of their mean size, though those over 0.2 eV had the right sign in 93% of pairs. The only three in oxides (Ga₂O₃ and ZnO) were all about 0.4 eV too shallow (34 to 71% of their depth). HSE06's gaps of GaN and AlN are 8% too narrow, and the other hybrids' 5 to 16% too wide. Oxides' gaps may be further off.", "relaxation_energies": "Missed. 20 were too large by 0.17 eV on average (53% of the measured mean), as an offset and not a factor, and the other hybrids' were larger still. In GaN about 0.07 eV of that comes from how the measured ones are defined. Changes within a host were good to 28%, and those over 0.1 eV had the right sign in 96% of pairs. Ten phonon energies were 37% too low, largely as they leave out the ions beyond the cell.", "light": "Missed. All 16 energies were too low, by 0.45 eV on average (17%; DD-r²SCAN's missed by 12% and HISS's by 11%) and by up to 1.3 in ZnO, though changes over 0.2 eV within a host all had the right sign. Ten widths in GaN were within 11% on average, but their order was unreliable.", "cross_sections": "Missed badly. 30 of 44 got a value. The 16 that release under three times their relaxation energy were off by a median factor of 10, and by up to 10⁵. The other 14 were off by a median factor of about 6,000, and by up to 10¹⁰ or more, nearly all too low, as were all 7 at attractive centres.", "barriers": "Missed. The cross-sections' own had a value for only 11, which missed by 0.02 eV on average, or as much as their size. Of the 16 classical barriers on the curves, 8 were under 0.1 eV, and the rest were 0.12 to 2.3 eV. So a high barrier or a small cross-section here doesn't show that the real capture is slow."}, "known_error": "A random sample, of 69 levels of 25 defects, was repeated in HSE06 in a cell about twice as large, at one k-point. In gaps over 2 eV the levels moved by 0.3% of the gap on average, the relaxation energies by 1.5% of their mean and the barriers by 5% of theirs. In narrower gaps those were 1.3%, 7% and 27%, the last mostly in a few cases. Cross-sections typically moved under twofold, but at worst by over 10⁵ (in Ge). By the later, fuller set of those repeats, about one in nine distances between the minima, and one in seven Huang–Rhys factors, moved by 10% or more. Searching 26 crossings in all coordinates changed their barriers by about 20% of their mean, and lowered 5 by over 0.1 eV. In a small cell, VASP's HSE06 repeated 172 sums of the two relaxation energies to 0.3% of their mean in the wider gaps, and to 0.5% in the narrower. In one more it ended in another electronic state, and was 55% higher. A barrier that rests on an extended curve is rough. Searching 61 defects again, with three times the random moves, found a lower state at 7 of their 183 stable charges (4%).", "definitions": "Q is the mass-weighted distance along the straight line from the higher charge's minimum (x = 0) to the lower's (x = 1). A charge's relaxation energy is its energy at the other's structure above its own minimum. Its phonon energy is from the cell's curvature along Q about that minimum, and its Huang–Rhys factor counts the phonons in its relaxation. A barrier on the curves is the least classical energy at which the two states meet, with the carrier at its band's edge. Tunnelling or a crossing off the line can make a real activation energy far lower, and a repulsive centre's field adds to it. Marcus's is (released − λ)²/4λ, for the mean relaxation energy λ, where the two are within twofold. A capture is inverted if it releases more than the final charge's relaxation energy. Light's energies are vertical ones, between the level and that band's edge. They're given where they lie in the gap and both charges keep the carrier on the defect, and don't show that it glows. A width is at half height, for a Gaussian. It takes one vibration along the line for all those in the cell, and so is narrower than they would give wherever soft and stiff ones both take part. A cross-section is for direct capture by many phonons alone, into one final structure, and is the coefficient over √(3kT/m), with the density-of-states mass. It leaves out capture through excited or hydrogen-like states, other vibrations, Auger capture and light, so a real one can be far larger. The carrier is taken to be in its band, though many oxides trap holes by themselves. A host's atom between the sites, with an empty site beside it, has sometimes just swung aside by about 1 Å, with its bonds whole. A small v is a vacancy.", "notes_with_values_in_HSE06_unless_they_name_another_method": ["Some of these results are doubtful; see the notes after them."], "band_gap_eV": {"HSE06": 3.21, "DD-r²SCAN": 3.69, "HISS": 4.06, "r²SCAN": 2.36}, "level_above_valence_band_eV": {"HSE06": 2.83, "DD-r²SCAN": 3.01, "HISS": 3.3, "r²SCAN": 2.2}, "distance_between_the_minima_u½Å": {"HSE06": 3.24, "DD-r²SCAN": 3.24, "HISS": 3.2, "r²SCAN": 3.23}, "longest_move_of_an_atom_Å": {"HSE06": 0.32, "DD-r²SCAN": 0.32, "HISS": 0.32, "r²SCAN": 0.31}, "part_of_each_relaxation_energy_from_ions_beyond_the_cell_eV": 0.14, "states": [{"charge": 0, "net_spin_μB": 1, "structure_in_HSE06": "One N lies between the sites, with 1 N at 1.37 Å, 1 Li at 1.99 Å and 2 Ga at 2.00 to 2.01 Å. One Li lies 0.34 Å from a 4-fold site of Ga, with 4 N at 1.89 to 2.03 Å. One Zn lies 0.31 Å from a 4-fold site of Ga, with 3 N at 1.94 to 1.95 Å. A 4-fold site of N is empty, 1.02 Å from the N, 2.12 Å from the Li and 2.25 Å from the Zn. Of the host's other atoms, these have drawn apart: N–Ga from 1.95 to 3.27 Å.", "relaxation_energy_eV": {"HSE06": 0.99, "DD-r²SCAN": 1.02, "HISS": 1.08, "r²SCAN": 0.92}, "phonon_energy_meV": {"HSE06": 26, "DD-r²SCAN": 26, "HISS": 27, "r²SCAN": 25}, "Huang_Rhys_factor": {"HSE06": 35.0, "DD-r²SCAN": 35.0, "HISS": 36.0, "r²SCAN": 33.0}}, {"charge": -1, "net_spin_μB": 2, "structure_in_HSE06": "One N lies between the sites, with 1 N at 1.36 Å, 1 Li at 1.96 Å and 2 Ga at 2.01 to 2.02 Å. One Li lies 0.34 Å from a 4-fold site of Ga, with 4 N at 1.89 to 2.05 Å. One Zn lies on a 4-fold site of Ga, with 3 N at 1.94 to 1.96 Å. A 4-fold site of N is empty, 1.15 Å from the N, 2.19 Å from the Li and 5.15 Å from the Zn.", "relaxation_is_a_rough_one_from_an_extended_curve_in": "HSE06, DD-r²SCAN and r²SCAN", "relaxation_energy_eV": {"HSE06": 1.02, "DD-r²SCAN": 1.07, "HISS": 1.13, "r²SCAN": 0.93}, "phonon_energy_meV": {"HSE06": 28, "DD-r²SCAN": 29, "HISS": 30, "r²SCAN": 27}, "Huang_Rhys_factor": {"HSE06": 33.0, "DD-r²SCAN": 34.0, "HISS": 35.0, "r²SCAN": 31.0}}], "electron_capture": {"reaction": "Li_Ga–Zn_Ga(0) + e⁻ → Li_Ga–Zn_Ga(-1)", "centre": "neutral", "energy_released_eV": {"HSE06": 0.39, "DD-r²SCAN": 0.68, "HISS": 0.76, "r²SCAN": 0.16}, "barrier_rests_on_an_extended_curve_in": "DD-r²SCAN", "barrier_on_the_curves_eV": {"DD-r²SCAN": 0.04, "HISS": 0.03}, "Marcus's_barrier_eV": {"HSE06": 0.09, "DD-r²SCAN": 0.03, "HISS": 0.03, "r²SCAN": 0.16}, "absorbed_light_that_frees_the_carrier_eV": {"HSE06": 1.38, "DD-r²SCAN": 1.69, "HISS": 1.84, "r²SCAN": 1.08}, "direct_multiphonon_cross_section_at_300_K_cm²": {"HSE06": 2.1e-15, "DD-r²SCAN": 2.8e-14, "HISS": 3.3e-14, "r²SCAN": 1.4e-16}, "its_range_among_the_hybrids_in_decades": 1.2, "in_HSE06": {"coupling_eV_per_u½Å": 0.11, "coupling_taken_at": "Li_Ga–Zn_Ga(-1)", "Sommerfeld_factor_at_300_K": 1.0, "coefficient_at_300_K_cm³_per_s": 5.6e-08, "cross_section_cm²": {"150 K": 4.2e-16, "450 K": 4.1e-15}, "its_activation_energy_near_300_K_eV": 0.05}}, "hole_capture": {"reaction": "Li_Ga–Zn_Ga(-1) + h⁺ → Li_Ga–Zn_Ga(0)", "centre": "attractive", "energy_released_eV": {"HSE06": 2.83, "DD-r²SCAN": 3.01, "HISS": 3.3, "r²SCAN": 2.2}, "barrier_rests_on_an_extended_curve_in": "HSE06, DD-r²SCAN and HISS", "Marcus's_barrier_eV": {"HSE06": 0.83, "DD-r²SCAN": 0.93, "HISS": 1.09, "r²SCAN": 0.44}, "emitted_light_eV": {"HSE06": 1.83, "DD-r²SCAN": 2.0, "HISS": 2.22, "r²SCAN": 1.28}, "its_width_at_0_K_eV": {"HSE06": 0.43, "DD-r²SCAN": 0.44, "HISS": 0.45, "r²SCAN": 0.41}, "doubts_on_the_cross_section": "An attractive centre often captures much faster through its hydrogen-like states.", "direct_multiphonon_cross_section_at_300_K_cm²": {"HSE06": 3.2e-24, "DD-r²SCAN": "under 1e-24", "HISS": "under 1e-24", "r²SCAN": 5.3e-20}, "in_HSE06": {"coupling_eV_per_u½Å": 0.029, "coupling_taken_at": "Li_Ga–Zn_Ga(-1)", "Sommerfeld_factor_at_300_K": 12.0, "coefficient_at_300_K_cm³_per_s": 3.2e-17, "cross_section_cm²": {"150 K": "under 1e-24", "450 K": 7.2e-23}, "its_activation_energy_near_300_K_eV": 0.17}}, "agreement_between_methods": {"the_level_lies": {"in the gap's upper half": "HSE06, DD-r²SCAN, HISS and r²SCAN"}, "the_lower_barrier_on_the_curves_is": {"the electron's": "HSE06, DD-r²SCAN, HISS and r²SCAN"}, "the_electron's_capture_is": {"not inverted": "HSE06, DD-r²SCAN, HISS and r²SCAN"}, "the_hole's_capture_is": {"inverted": "HSE06, DD-r²SCAN, HISS and r²SCAN"}, "range_of_λ_among_the_hybrids_as_percent_of_its_mean": 10}, "atoms_in_HSE06": {"orbital_that_takes_the_carrier": "By Löwdin's projections at x = 0.5 and one k-point, which can make like atoms differ, it has 39% on Ga4 (mostly p), 6% on N10 (mostly p), 6% on N2 (mostly s), 6% on Ga3 (mostly p) and 5% on N9 (mostly p), and 13% on the half of the atoms that is furthest from the defect.", "bonds_and_near_distances_that_change_most_Å_from_0_to_-1": ["N2–Ga4 3.27 → 3.10", "N8–Ga4 1.865 → 1.957", "Ga4–N9 1.872 → 1.960", "Ga4–N10 1.876 → 1.953", "N2–Li1 2.028 → 1.956", "N10–Ga5 1.997 → 1.934", "N1–Li1 1.989 → 2.049"], "columns": "atom | place at x = 0, in Å from the defect's middle | move to x = 1, in Å | moments at x = 0 and 1, in μB | Bader charges likewise", "nearest_atoms": ["Li1 | -1.38 0.71 0.49 | -0.01 0.00 0.00 | 0.03 0.04 | 0.86 0.86", "Zn1 | 1.99 0.61 0.42 | -0.03 -0.02 -0.01 | 0.01 0.01 | 1.07 1.08", "N1 | -0.76 -0.84 -0.59 | 0.17 0.00 0.00 | 0.39 0.38 | -0.91 -0.94", "N2 | -2.13 -0.83 -0.58 | 0.18 0.01 0.01 | 0.38 0.47 | -0.93 -0.89", "N3 | -1.42 2.39 -0.38 | 0.00 0.01 0.00 | 0.00 0.01 | -1.75 -1.76", "N4 | -1.43 0.45 2.37 | -0.01 0.00 0.01 | 0.01 0.01 | -1.75 -1.76", "Ga3 | -2.92 -2.43 0.32 | -0.01 0.09 0.00 | 0.02 0.09 | 1.66 1.62", "Ga4 | -4.88 0.62 0.43 | 0.23 -0.19 -0.12 | 0.01 0.37 | 1.59 1.19", "Ga5 | -7.84 0.43 0.31 | 0.01 0.01 0.00 | 0.00 0.01 | 1.68 1.68"]}, "curves_in_HSE06": {"columns": "x | Q in u½Å | the cell's energy in eV above its own minimum, of Li_Ga–Zn_Ga(0) | of Li_Ga–Zn_Ga(-1). Brackets mark a point that the curve leaves out, as one charge's electrons are changing their state there or before it, and a dash one that wasn't obtained.", "points": ["-1.84 | -5.98 | 2.595 | –", "-1.34 | -4.34 | 1.392 | –", "-0.86 | -2.80 | 0.592 | –", "-0.41 | -1.33 | 0.136 | (1.241)", "0.00 | 0.00 | 0.000 | (0.840)", "0.25 | 0.81 | 0.053 | 0.508", "0.50 | 1.62 | 0.211 | 0.235", "0.75 | 2.43 | 0.477 | 0.060", "1.00 | 3.24 | 0.848 | 0.000", "1.38 | 4.49 | 1.607 | 0.146", "1.78 | 5.77 | 2.586 | 0.598", "2.19 | 7.11 | (3.695) | 1.388", "2.65 | 8.59 | – | 2.574"]}, "host_crystal": {"primitive_cell_Å": ["3.1839 0.0000 0.0000", "-1.5920 2.7574 0.0000", "0.0000 0.0000 5.1846"], "supercell_matrix": [[3, -1, 1], [-2, -3, 2], [1, -2, -2]], "nearest_image_Å": 12.6, "means_over_directions_in_r²SCAN": {"optical_permittivity": 5.43, "static_permittivity": 9.95, "mean_longitudinal_optical_phonon_meV": 91}, "masses_of_one_band_and_valley_in_HSE06": {"electron": {"density_of_states": 0.2, "harmonic_mean": 0.2}, "hole": {"density_of_states": 1.4, "harmonic_mean": 0.51}}}, "notes_on_the_results": {"notes_with_values_in_HSE06_unless_they_name_another_method": ["In r²SCAN the search's lowest Li_Ga–Zn_Ga(0) had a net spin of 3 μB, but that method's values here are at HSE06's spin.", "This Li_Ga–Zn_Ga(-1) lies 1.81 eV above the lowest that was found at that charge, and so is metastable. The level between the two charges' lowest states is at 1.01 eV from the valence band's edge."]}, "run_times": ["HSE06 relaxation and search for lower electronic states in our DFT code, 4 runs (156 atoms): 24 to 45 s each on one H100.", "HSE06 in our DFT code: both charges' relaxations, the points of both curves, and the searches for lower electronic states (156 atoms): 230 s on one H100.", "HSE06 relaxation of the perfect supercell, and band edges in the primitive cell, in our DFT code (156 atoms): 19 s on one H200.", "HSE06 electron–phonon couplings with the band edges in our DFT code (156 atoms): 154 s on one H100.", "DD-r²SCAN in our DFT code: both charges' relaxations, the points of both curves, and the searches for lower electronic states (156 atoms): 237 s on one H100.", "DD-r²SCAN relaxation of the perfect supercell, and band edges in the primitive cell, in our DFT code (156 atoms): 17 s on one H200.", "HISS in our DFT code: both charges' relaxations, the points of both curves, and the searches for lower electronic states (156 atoms): 304 s on one H100.", "HISS relaxation of the perfect supercell, and band edges in the primitive cell, in our DFT code (156 atoms): 28 s on one H200.", "r²SCAN in our DFT code: both charges' relaxations, the points of both curves, and the searches for lower electronic states (156 atoms): 1,072 s on 32 vCPUs (AMD EPYC 9755).", "r²SCAN relaxation of the perfect supercell, and band edges in the primitive cell, in our DFT code (156 atoms): 12 s on one H200."]}